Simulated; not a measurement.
{"formula": "Dy5S7", "space_group": "C2/m", "property": "surface energy and work function", "of": {"face": "(1 0 1)", "termination": "S, with S at 0.28 Å, S at 0.87 Å and Dy at 1.32 Å beneath it as cut"}, "method": {"name": "r²SCAN on a slab", "program": "our DFT code", "known_error": "In our r²SCAN tests, work functions were 0.2 eV too low on average and up to 0.7 (37 faces of 16 crystals), and five elements' mean surface energies within 21% of measurement; compounds' are untested."}, "notes": ["The surface stress is rough: in our test on one face of a metal, it went from 0.8 to 1.9 N/m with the mesh and the thickness.", "The cut breaks 10.9 Dy–S (2.68 to 2.82 Å) bonds per nm², for the two new faces together.", "The slab is bare and stoichiometric. A learned potential (PET-OMat) chose its cut and starting positions, from which r²SCAN relaxed it, with its middle held. A reconstruction may have been missed, and no other thickness was tried.", "The remaining notes are on the crystal's structure and ground state.", "Dy is calculated as trivalent, with its 4f electrons held in the core, so their moment and levels are left out. Its PAW file is pslibrary's, regenerated with an added f projector that was set by agreement with VASP."], "values": {"surface_energy_J_per_m2": 0.72, "work_function_eV": 3.87, "tensile_surface_stress_averaged_over_directions_N_per_m": 1.1, "outer_atoms_move_out_from_slab_middle_A": {"S": -0.26}}, "structure": {"cell": {"a": 12.82, "b": 3.797, "c": 11.579, "beta": 104.65}, "sites": [["Dy", "2a", 0, 0, 0], ["Dy", "4i", 0.1117, 0, 0.4213], ["Dy", "4i", 0.3001, 0, 0.1878], ["S", "2d", 0, 0.5, 0.5], ["S", "4i", 0.0417, 0, 0.785], ["S", "4i", 0.2592, 0, 0.6473], ["S", "4i", 0.341, 0, 0.9486]], "relaxed_in": "r²SCAN", "starting_structure": "a calculated one from the Materials Project", "slab": {"atoms": 36, "thickness_A": 11.1, "surface_cell": {"a": 3.8, "b": 19.33, "gamma": 90.0}}}, "ground_state": {"method": "r²SCAN", "program": "our DFT code", "energy_above_hull_meV_per_atom": 0, "magnetic_order_without_4f_moments": "none"}, "run_times": {"this_property": ["The learned potential PET-OMat, first guess at the structure, which DFT may not use (12 atoms): 7 s on 4 vCPUs (AMD EPYC).", "The learned potential PET-OMat, screening and relaxations of candidate slabs, 3 runs (at most 112 atoms): from 53 s (1 face) to 4.9 min (15 faces) on 16 vCPUs (Intel Xeon), summing to 6.7 min.", "Our DFT code, r²SCAN relaxation in a fixed cell, 3 runs (cell with vacuum): from 35 s (12 atoms, 60 k-points, 5 steps) to 85 s (72 atoms, 12 k-points, 6 steps) on 16 vCPUs, summing to 3.1 min.", "Our DFT code, r²SCAN single point, 6 runs: from 22 s (36 atoms, 45 k-points, cell with vacuum) to 2.2 min (72 atoms, 25 k-points, cell with vacuum) on 16 vCPUs, summing to 5.4 min.", "Together these used 4.1 vCPU-hours.", "These runs were for 3 cuts of its faces together."]}}